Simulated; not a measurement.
{"formula": "ZnNb6Te8", "space_group": "P-3", "property": "relaxed structure and formation energy", "method": {"name": "r²SCAN", "program": "dft", "known_error": "On compounds other than oxides and halides in our tests, it missed measured formation enthalpies by 0.06 eV per atom and volumes by 1.6% on average. Its competing phases and elements may have used any of our builds. Put on one zero, their energies agreed within 0.13 meV per atom in nine of ten, but about one magnetic run in fifty ended in another state."}, "notes": ["A learned potential took the relaxation's first steps, and DFT finished it. No distortion of lower symmetry was looked for, except any that an order of spins or orbitals brings, so the crystal may be unstable against one.", "The values with spin–orbit coupling rest on a further run, with no atom moved. All the others leave it out.", "The hull is built from a list of measured and predicted phases of these elements, in the same method. Most of those were relaxed by a learned potential and then loosely by DFT, which in a few left the potential's cell as it was.", "In our tests the cohesive energies of 22 transition metals missed by 0.4 eV per atom on average, and a compound carries its elements' errors in proportion.", "The states at the Fermi level are averaged over about 0.1 eV.", "A label such as Te1 counts that element's sites, in the structure's order.", "The formation energy is relative to hcp Zn, bcc Nb and trigonal Te.", "Our list of phases has no other structure of this formula, so none was compared.", "The relaxed crystal is itself among the listed phases, one from the Materials Project."], "values": {"formation_energy_eV_per_atom": -0.458, "energy_above_hull_meV_per_atom": 81, "cohesive_energy_eV_per_atom": 4.34, "band_gap_eV": 0.0, "states_at_fermi_level_per_eV_per_atom": 0.44, "unenhanced_sommerfeld_coefficient_mJ_per_K2_per_mol_of_atoms": 1.04, "density_g_per_cm3": 7.43, "volume_Å3_per_atom": 24.5, "magnetic_order": "none", "formation_energy_with_spin_orbit_eV_per_atom": -0.45, "band_gap_with_spin_orbit_eV": 0.0, "states_at_fermi_level_with_spin_orbit_per_eV_per_atom": 0.45, "dimensions_of_bonding": 3, "is_polar": false, "nearest_neighbours_Å": {"Nb–Te": 2.79, "Zn–Te": 3.45}, "neighbours": {"Zn": "6 Te at 3.45 Å", "Nb": "6 Te at 2.79 to 3.02 Å and 2 Nb at 2.95 Å [NbTe₆ octahedron, angles 78 to 116°]", "Te1": "6 Nb at 2.91 Å", "Te2": "4 Nb (2 at 2.79, 1 at 2.80 and 1 at 3.02 Å) and 1 Zn at 3.45 Å"}, "shortest_distances_of_other_pairs_Å": {"Zn–Zn": 3.66}, "lowest_mixture_of_other_formulas": [{"formula": "Nb3Te4", "space_group": "P6_3/m", "share_of_atoms": 0.887, "formation_energy_eV_per_atom": -0.559, "structure_is_from": "the Materials Project"}, {"formula": "NbZn2", "space_group": "P6_3/mmc", "share_of_atoms": 0.06, "formation_energy_eV_per_atom": -0.232, "structure_is_from": "the Materials Project"}, {"formula": "ZnTe", "space_group": "F-43m", "share_of_atoms": 0.053, "formation_energy_eV_per_atom": -0.568, "structure_is_from": "the Materials Project"}], "energy_above_that_mixture_meV_per_atom": 81}, "structure": {"cell": {"a": 10.77, "c": 3.659}, "sites": [["Zn", "1a", 0, 0, 0], ["Nb", "6g", 0.1012, 0.4883, 0.25], ["Te", "2d", "1/3", "2/3", 0.7502], ["Te", "6g", 0.0639, 0.7278, 0.2499]], "relaxed_in": "r²SCAN", "before_relaxation": {"source": "a calculated one from the Alexandria database", "space_group": "P-3", "cell": {"a": 10.786, "c": 3.655}, "sites": [["Zn", "1a", 0, 0, 0], ["Nb", "6g", 0.1023, 0.4883, 0.25], ["Te", "2d", "1/3", "2/3", 0.7502], ["Te", "6g", 0.065, 0.7293, 0.2498]]}}, "notes_on_the_results": {"notes": ["Through its 6 Te, Zn shares edges with 6 Nb, and corners with 12 Nb. Through its 6 Te, Nb shares faces with 2 Nb, edges with 1 Zn and 4 Nb, and corners with 2 Zn and 8 Nb (Nb–Te–Nb 125 to 134°).", "No lower state came from starting with parallel spins."]}, "run_times": {"relaxation_and_ground_state": ["The learned potential PET-MAD, first guess at the structure, which DFT may not use (15 atoms): 17 s on 4 vCPUs (AMD EPYC).", "r²SCAN single point, 2 runs (15 atoms): 9 s (96 k-points, light settings) and 84 s (36 k-points, spin-polarised) on 4 vCPUs.", "r²SCAN single point, 2 runs (15 atoms, 96 k-points, spin-polarised, light settings): 6 to 7 s each on 16 vCPUs (AMD EPYC).", "r²SCAN relaxation, 2 runs (15 atoms): 14 s (96 k-points, 8 steps) and 14 s (350 k-points, 4 steps) on 16 vCPUs (AMD EPYC).", "r²SCAN single point with band energies (15 atoms, 144 k-points, bands at 114 k-points): 18 s on 16 vCPUs (AMD EPYC).", "r²SCAN single point with density of states (15 atoms, 81 k-points, 648-point k-mesh for the density of states): 28 s on 16 vCPUs (Intel Xeon).", "r²SCAN+SOC single point with density of states (15 atoms, 81 k-points, 648-point k-mesh for the density of states): 86 s on 16 vCPUs (Intel Xeon).", "Together these used 53 vCPU-minutes."]}}